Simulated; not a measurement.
{"formula": "BaAu(SeO3)2", "space_group": "C2/c", "property": "band gap", "method": {"name": "HSE06, without phonons or spin–orbit coupling, but for the values that name the coupling", "program": "dft", "known_error": "We have no test on such magnets, and in our tests on 44 magnetic insulators of 3d metals HSE06 missed the measured gap by 0.7 eV on average."}, "notes": ["Whether the gap is direct is judged in the zone of the magnetic cell, which is twice as large as the crystal's primitive cell and folds its bands.", "That is with the moments along c, and is only an estimate, since a magnet's band edges may be other states in the two methods.", "The remaining notes are on the crystal's structure and ground state.", "r²SCAN can choose the wrong magnetic order, or give one to a crystal that really has none."], "structure": {"cell": {"a": 8.061, "b": 5.405, "c": 16.4, "beta": 88.4}, "sites": [["Ba", "4e", 0, 0.0305, 0.25], ["Au", "4a", 0, 0, 0], ["Se", "8f", 0.1212, 0.4981, 0.3993], ["O", "8f", 0.0038, 0.2349, 0.8957], ["O", "8f", 0.0367, 0.2815, 0.092], ["O", "8f", 0.1746, 0.4684, 0.3004]], "relaxed_in": "r²SCAN", "starting_structure": "a calculated one from the Open Quantum Materials Database"}, "values": {"band_gap_eV": 2.32, "gap_type": "indirect", "least_direct_gap_eV": 2.36, "band_gap_with_spin_orbit_eV": 2.29, "sizes_of_the_largest_moments_within_atomic_spheres_μB": {"Au": 0.51, "O": 0.1}}, "ground_state": {"method": "r²SCAN", "program": "dft", "energy_above_hull_meV_per_atom": 94, "band_gap_eV": 1.03, "band_gap_with_spin_orbit_eV": 0.99, "magnetic_order": "antiferromagnetic"}, "notes_on_the_results": {"notes": ["The gap with spin–orbit coupling is HSE06's, less the 0.03 eV that the coupling takes from the gap in r²SCAN on this structure."]}, "run_times": {"this_property": ["HSE06 single point with band energies (40 atoms, 8 k-points, bands at 5 k-points, spin-polarised): 67 s on 32 vCPUs (AMD EPYC)."]}}